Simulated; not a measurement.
{"fragment": "cyclo[C(CH2CH3)CH2CH2CH2CH]", "formula": "C7H12", "face": "Ru(10-15)", "about": "Part of a network of reactions for the thermal atomic layer deposition of Ru on itself. The slab was cut from the crystal at rev-vdW-DF2's lattice (a = 2.711, c = 4.276 Å), and is 7.2 Å thick, with its lowest 50% of atoms held. It has narrow (0001) terraces, between steps of both close-packed sorts. In rev-vdW-DF2's tests of this slab with Cl, CO and an adatom, a finer k-mesh than the energies' moved an energy of adsorption by up to 0.01 eV (0.6%), a wider cell (where the site was the same) by 0.01 eV (0.6%), and more held layers by 0.13 eV (7.0%), where the percentages are of those energies' mean size.", "method": "Plane-wave PAW DFT. rev-vdW-DF2 made the structures and vibrations, from starts that learned potentials proposed, and r²SCAN+rVV10, optB88-vdW and RPBE are single points on those structures. optB88-vdW is close kin to rev-vdW-DF2, so their agreement shows little, and RPBE has no dispersion, so it binds large fragments too weakly. A star marks what is adsorbed. Each fragment is alone in its cell on a clean face, where a film that grows is crowded and rough. Energies are electronic, with no zero-point energy unless they say so. The slab is Ru80, with its lowest 40 atoms held, in a cell of 1.35 nm² by 25 Å, with a dipole correction. Its k-mesh is 2×2 shifted for structures and 3×3 for energies, which are extrapolated from a Gaussian smearing of 0.2 eV. Each energy had a search for lower electronic states. rev-vdW-DF2's also tested for a magnet, and the other methods have spin only where it found one. Free molecules and solids were relaxed in rev-vdW-DF2 too, in cells and meshes of their own, and each method has one cutoff for them and the slab. Atoms count as bonded within 1.22 times the sum of their covalent radii plus 0.1 Å, and hollows of different stacking aren't told apart. Wavenumbers are with the slab held still, so by the reduced mass the stretch of a bond to one of its atoms is too low, by up to about half where that atom is much the lighter.", "search": "The learned potential PET-MAD relaxed 112 starts, which were made by docking it at random sites. It then tried 96 changes to the lowest. Another learned potential relaxed 144 more starts. DFT relaxed 5 of the proposed structures.", "known_errors": ["Against 9 binding energies of H, O and small molecules on Ru, Rh and Ir, derived from measurements, the mean absolute error was 0.33 eV (29% of the mean size) in rev-vdW-DF2, 0.49 (43%) in r²SCAN+rVV10, 0.33 (29%) in optB88-vdW and 0.29 (25%) in RPBE. In rev-vdW-DF2, all of them were too strong. RPBE's error is mostly that of NH₃ and two alkanes, which it binds too weakly or not at all. In rev-vdW-DF2, 7 differences between them of over 0.2 eV (0.61 on average) were 25% off, and 100% had the right sign. So rev-vdW-DF2 missed our pass mark (0.2 eV and 25%, with differences under 50% off and 85% right in sign). Trends between faces are barely tested. No measured case had a halogen, a precursor or a large ligand, or was on Mo or a compound.", "A random 75 early fragments were searched again, about three times as hard and from another seed. In rev-vdW-DF2 that found a state over 0.1 eV lower (3% of a mean formation energy) in 6 of them, by at most 0.8 eV. The larger ones among them had had about 50 to 65 starts on PET-MAD, where later ones have 112."], "first_starts_that_became_something_else_on_PET-MAD": {"cyclo[C(CH2CH3)CCH2CH2CH2]* + H*": 2}, "adsorption_energy_eV": {"reaction": "cyclo[C(CH2CH3)CH2CH2CH2CH](g) → cyclo[C(CH2CH3)CH2CH2CH2CH]*", "rev-vdW-DF2": -2.17, "r²SCAN+rVV10": -2.58, "optB88-vdW": -2.1, "RPBE": -0.51, "range": "2.07 eV, 113% of their mean size (0.48 eV without RPBE)", "signs": "agree"}, "formation_energy_eV": {"reaction": "7 CH4(g) → cyclo[C(CH2CH3)CH2CH2CH2CH]* + 8 H2(g)", "rev-vdW-DF2": 3.71, "r²SCAN+rVV10": 4.08, "optB88-vdW": 3.77, "RPBE": 6.29, "range": "2.58 eV, 58% of their mean size (0.37 eV without RPBE)", "signs": "agree"}, "desorption": {"about": "Whole, by detailed balance with an ideal gas, assuming that every collision sticks with no barrier, on 15 sites a nm². It may react sooner. The adsorbate's atoms vibrate harmonically on a rigid slab, with imaginary modes and those under 50 cm⁻¹ raised to that, which understates the entropy of what is loosely bound.", "°C": [200, 300, 400], "rev-vdW-DF2_zero_point_change_on_adsorbing_eV": -0.07, "free_energy_of_adsorption_at_10_Pa_eV": {"rev-vdW-DF2": [-0.83, -0.54, -0.25], "r²SCAN+rVV10": [-1.24, -0.95, -0.66], "optB88-vdW": [-0.76, -0.47, -0.19]}, "log10_rate_constant_per_s": {"rev-vdW-DF2": [-4.9, -0.9, 1.9], "r²SCAN+rVV10": [-9.3, -4.5, -1.1], "optB88-vdW": [-4.2, -0.3, 2.4], "range": [5.1, 4.2, 3.5]}, "unbound_at_this_structure_or_too_weakly_bound_for_a_rate_in": ["RPBE"]}, "in_rev-vdW-DF2": {"bonded": "H to 1 Ru (×2); C to 1 Ru (×2); C to 2 Ru", "bonds_to_the_slab_Å": {"H2–Ru(s)": [2.01], "C8–Ru(s)": [2.12], "C9–Ru(s)": [2.31, 2.37], "C11–Ru(s)": [2.44], "H13–Ru(s)": [1.94]}, "own_bonds_Å": {"C1–C5": 1.53, "C5–C8": 1.52, "C8–C9": 1.46, "C9–C11": 1.52, "C11–H13": 1.16, "C11–C14": 1.54, "C8–C17": 1.53, "C14–C17": 1.54}, "bader_charge_e": -0.21, "bader_charges_e": {"C1": -0.05, "C5": 0.06, "C8": -0.12, "C9": -0.21, "C11": -0.04, "C14": 0.04, "C17": 0.03}, "work_function_eV": {"clean": 4.87, "with_it": 4.09}, "d_band_centre_of_the_bonded_atoms_when_clean_eV": -1.32, "largest_move_of_a_slab_atom_Å": 0.07, "wavenumbers_cm-1": "47 77 92 111 161 172 201 244 276 325 372 416 467 576 630 750 757 787 838 866 887 931 949 976 997 1016 1026 1089 1114 1155 1170 1185 1225 1240 1253 1279 1281 1308 1327 1395 1411 1417 1426 1484 1487 2276 2517 2864 2875 2897 2906 2938 2941 2978 2984 2996 3017", "poses_and_their_eV_above_it_on_the_structures_mesh": [["H to 1 Ru (×2); C to 1 Ru (×2); C to 2 Ru", 0.0], ["H to 1 Ru (×2); C to 1 Ru (×2); C to 2 Ru", 0.08], ["C to 1 Ru; C to 2 Ru; H to 1 Ru", 0.17], ["C to 1 Ru (×2); C to 2 Ru", 0.2], ["C to 1 Ru; C to 2 Ru; H to 1 Ru", 0.24]], "structure_Å": "C1 0.00 0.00 2.23; H2 -0.42 0.31 1.22; H3 -0.61 0.61 2.91; H4 1.05 0.32 2.37; C5 -0.19 -1.51 2.42; H6 -0.38 -1.71 3.49; H7 -1.08 -1.84 1.87; C8 1.02 -2.33 2.00; C9 0.85 -3.74 1.67; H10 -0.17 -4.15 1.66; C11 1.97 -4.55 2.29; H12 1.58 -5.15 3.13; H13 2.46 -5.38 1.65; C14 3.04 -3.52 2.69; H15 3.77 -3.42 1.87; H16 3.60 -3.82 3.59; C17 2.27 -2.20 2.88; H18 2.89 -1.32 2.66; H19 1.93 -2.11 3.93; Ru(s) 1.08 0.43 -0.11; Ru(s) 1.40 -2.25 -0.09; Ru(s) 1.67 -4.99 -0.09"}, "run_times": ["a search for a fragment's poses with the learned potential PET-MAD (99 atoms): 961 s on 16 vCPUs (Intel Xeon).", "relaxations with a learned potential, and not DFT (99 atoms): 28 s on one shared H100.", "rev-vdW-DF2 relaxation of a slab, 6 runs (80 to 99 atoms): 45 to 1,161 s each on 16 vCPUs (AMD EPYC, Intel Xeon).", "rev-vdW-DF2 single point on a slab, with a search for lower electronic states, 3 runs (80 to 99 atoms): 31 to 468 s each on 16 vCPUs (AMD EPYC).", "r²SCAN+rVV10 single point on a slab, with a search for lower electronic states, 2 runs (80 to 99 atoms): 170 to 351 s each on 16 vCPUs (AMD EPYC, Intel Xeon).", "optB88-vdW single point on a slab, with a search for lower electronic states, 2 runs (80 to 99 atoms): 45 to 167 s each on 16 vCPUs (AMD EPYC, Intel Xeon).", "RPBE single point on a slab, with a search for lower electronic states, 2 runs (80 to 99 atoms): 39 to 211 s each on 16 vCPUs (AMD EPYC, Intel Xeon).", "rev-vdW-DF2 force constants of an adsorbate by finite differences in the DFT code, 4 runs (99 atoms): 668 to 1,895 s each on 16 vCPUs (AMD EPYC, Intel Xeon)."]}